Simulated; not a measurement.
{"formula": "YRuGa3", "space_group": "Pm-3m", "property": "core-level shift in X-ray photoemission", "of": {"line": "Ru 3d", "reference": "ruthenium, in space group 194"}, "method": {"name": "r²SCAN without spin–orbit coupling, with a core electron lifted to the Fermi level on one atom in a supercell of 30 atoms, and the valence electrons relaxed (ΔSCF). Our own script subtracts the reference crystal's result", "program": "VASP 6.6.1", "known_error": "In our tests on 43 lines of metals it missed the measured shifts by 0.3 eV on average, and Pd's and Pt's in intermetallics were about 0.6 too high."}, "notes": ["A positive shift is a higher binding energy than the reference's. The initial-state part is from the level's depth in the ground state, and the screening part is positive where the hole is screened less well than in the reference. Satellites, vibrations and surfaces are left out.", "The level's depth is from the crystal's own cell, and the screening part from two runs of the supercell with the same settings, with the hole and without. There the hole's atom is a species of its own, and the others may have softer PAW files.", "The reference was calculated at its measured structure."], "structure": {"cell": {"a": 6.387}, "sites": [["Y", "3c", 0, 0.5, 0.5], ["Ru", "3d", 0.5, 0, 0], ["Ga", "1b", 0.5, 0.5, 0.5], ["Ga", "8g", 0.2091, 0.2091, 0.2091]], "relaxed_in": "r²SCAN", "starting_structure": "a calculated one from the Materials Project"}, "values": {"binding_energy_from_the_fermi_level_eV": 279.16, "binding_energy_shift_eV": -0.84, "initial_state_part_eV": -1.03, "screening_part_eV": 0.19, "counted_from": "the Fermi level", "reference_counted_from": "the Fermi level"}, "ground_state": {"method": "r²SCAN", "program": "our DFT code", "energy_above_hull_meV_per_atom": 12, "magnetic_order": "none"}, "run_times": {"this_property": ["VASP, r²SCAN ground state with its core levels, 2 runs: 35 s (2 atoms, 9,216 k-points) and 3.8 min (15 atoms, 500 k-points) on 16 vCPUs.", "VASP, r²SCAN ΔSCF core-level binding energy from a ground state and a core-hole run, 2 runs (4×4×4 k-mesh): 5.7 min (30 atoms) and 7.2 min (36 atoms) on 16 vCPUs (AMD EPYC).", "Together these used 4.6 vCPU-hours.", "Its runs, timed or not, include those on its reference."]}}